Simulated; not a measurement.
{"material": "amorphous In₂Ti₂O₇ on GaN", "family": "amorphous insulators on GaN and silicon carbide", "design": {"channel": "GaN", "host": "Ti", "guest": "In", "share": 0.5, "nitrogen": 0}, "what": "one periodic stack of amorphous In₂Ti₂O₇ and GaN(0001), with two interfaces", "formula": "Ga120In20Ti20H18N120O79", "method": "Quenched from the melt with the learned potential PET-MAD, and partly relaxed in r²SCAN with the channel's inner planes held. The barriers use this stack's line-up, HSE06 edges for the channel, and dielectric-dependent PBE0 edges for the vibrating glass. The channel is two mirrored halves, whose backs are capped with hydrogen and face each other across a gap.", "check_against_measurements": {"summary": "Barriers for holes were compared with 18 photoemission values from three groups, mostly of simple oxides on GaN. A change of insulator within one group's values was 0.63 eV off, against 1.03 eV for predicting no change, but among the metal oxides alone it was hardly better than predicting no change. Barriers for electrons failed the same check (1.6 eV off, no better than no change), and oxynitrides, the interface's own dipole and the other properties are unchecked.", "properties": {"barrier for holes": {"bar": "missed, with an error in a change of 0.63 eV, where 0.5 was allowed and predicting no change gives 1.03", "least_change_taken_as_resolved": "0.65 eV"}}, "failed": {"barrier for electrons": "an error in a change of 1.63 eV, against a bar of 0.50 and 1.60 for predicting no change"}}, "known_limit": "Against 12 measured cases on GaN and SiC, ten of this method's conduction edges were within about 0.8 eV, as often high as low. MgO's was about 3 eV too low, and that of an oxide of Al and Ti 1.5 eV too high. So a change in the barrier for electrons between insulators was no better than predicting none.", "caveats": ["By our own rule, a cell is partly crystallised if its cations' strongest Bragg peak is over half a perfect crystal's. Glassy ones have 0.15 to 0.4 of it, and some lie between.", "The hybrid's gaps of these glasses can miss those of real films by about 2 eV either way. Silica's is 9.9 eV against a measured 8.9 (Afanas'ev and Stesmans, 2000), and MgO's barriers on GaN are 2.3 eV for holes and 0.1 for electrons, against a measured 1.2 and 2.8 (Supardan and colleagues, 2019)."], "against_photoemission": "This very pair wasn't compared. In the check's TiO₂ on GaN, the insulator's conduction edge over the channel's valence edge is 0.53 eV above one group's measured value, and the barrier for holes is 0.34 eV above one group's measured value. This design may miss by another amount.", "quench_ps": 13.8, "partly_crystallised": false, "strongest_bragg_peak_of_the_cations": 0.276, "barriers_ev": {"electrons": 0.308, "holes": 0.943}, "r2scan_gap_at_one_k_point_ev": 2.363, "largest_force_left_ev_angstrom": 0.137, "structure_from_learned_potential": {"lattice_angstrom": [[9.567, 5.524, 0.0], [-9.567, 5.524, 0.0], [0.0, 0.0, 45.707]], "sites_fractional": [["Ga", 0.0009, 0.5001, 0.6134], ["Ga", 0.1689, 0.8324, 0.6147], ["Ga", 0.0025, 0.9996, 0.6145], ["Ga", 0.1694, 0.335, 0.6127], ["Ga", 0.3359, 0.6681, 0.615], ["Ga", 0.3355, 0.1665, 0.612], ["Ga", 0.5006, 0.5027, 0.6138], ["Ga", 0.6692, 0.8397, 0.6153], ["Ga", 0.502, 0.0027, 0.6137], ["Ga", 0.6702, 0.3364, 0.6119], ["Ga", 0.8336, 0.6668, 0.6147], ["Ga", 0.8337, 0.1669, 0.6129], ["N", 0.1685, 0.6665, 0.6004], ["N", 0.334, 0.9986, 0.5995], ["N", 0.1683, 0.1663, 0.5994], ["N", 0.3344, 0.5025, 0.5993], ["N", 0.5012, 0.8356, 0.6002], ["N", 0.5022, 0.3364, 0.5996], ["N", 0.6684, 0.671, 0.6011], ["N", 0.8369, 0.0005, 0.5999], ["N", 0.6686, 0.1689, 0.599], ["N", 0.8355, 0.5022, 0.5992], ["N", 0.0013, 0.8322, 0.6007], ["N", 0.0012, 0.334, 0.5999], ["Ga", 0.1674, 0.6669, 0.5575], ["Ga", 0.3334, 0.9992, 0.557], ["Ga", 0.1664, 0.1662, 0.5569], ["Ga", 0.3335, 0.5008, 0.557], ["Ga", 0.5001, 0.8334, 0.5575], ["Ga", 0.5003, 0.3341, 0.5568], ["Ga", 0.6671, 0.6677, 0.5578], ["Ga", 0.8337, 0.9995, 0.5573], ["Ga", 0.6668, 0.1666, 0.5566], ["Ga", 0.8339, 0.5007, 0.5568], ["Ga", 0.0003, 0.8332, 0.5577], ["Ga", 0.0001, 0.3335, 0.5571], ["N", 0.0, 0.5, 0.543], ["N", 0.1667, 0.8333, 0.543], ["N", 0.0, 0.0, 0.543], ["N", 0.1667, 0.3333, 0.543], ["N", 0.3333, 0.6667, 0.543], ["N", 0.3333, 0.1667, 0.543], ["N", 0.5, 0.5, 0.543], ["N", 0.6667, 0.8333, 0.543], ["N", 0.5, 0.0, 0.543], ["N", 0.6667, 0.3333, 0.543], ["N", 0.8333, 0.6667, 0.543], ["N", 0.8333, 0.1667, 0.543], ["Ga", 0.0, 0.5, 0.5002], ["Ga", 0.1667, 0.8333, 0.5002], ["Ga", 0.0, 0.0, 0.5002], ["Ga", 0.1667, 0.3333, 0.5002], ["Ga", 0.3333, 0.6667, 0.5002], ["Ga", 0.3333, 0.1667, 0.5002], ["Ga", 0.5, 0.5, 0.5002], ["Ga", 0.6667, 0.8333, 0.5002], ["Ga", 0.5, 0.0, 0.5002], ["Ga", 0.6667, 0.3333, 0.5002], ["Ga", 0.8333, 0.6667, 0.5002], ["Ga", 0.8333, 0.1667, 0.5002], ["N", 0.1667, 0.6667, 0.4862], ["N", 0.3333, 1.0, 0.4862], ["N", 0.1667, 0.1667, 0.4862], ["N", 0.3333, 0.5, 0.4862], ["N", 0.5, 0.8333, 0.4862], ["N", 0.5, 0.3333, 0.4862], ["N", 0.6667, 0.6667, 0.4862], ["N", 0.8333, 1.0, 0.4862], ["N", 0.6667, 0.1667, 0.4862], ["N", 0.8333, 0.5, 0.4862], ["N", 0.0, 0.8333, 0.4862], ["N", 1.0, 0.3333, 0.4862], ["Ga", 0.1667, 0.6667, 0.4434], ["Ga", 0.3333, 1.0, 0.4434], ["Ga", 0.1667, 0.1667, 0.4434], ["Ga", 0.3333, 0.5, 0.4434], ["Ga", 0.5, 0.8333, 0.4434], ["Ga", 0.5, 0.3333, 0.4434], ["Ga", 0.6667, 0.6667, 0.4434], ["Ga", 0.8333, 1.0, 0.4434], ["Ga", 0.6667, 0.1667, 0.4434], ["Ga", 0.8333, 0.5, 0.4434], ["Ga", 0.0, 0.8333, 0.4434], ["Ga", 1.0, 0.3333, 0.4434], ["N", 0.0, 0.5, 0.4294], ["N", 0.1667, 0.8333, 0.4294], ["N", 0.0, 0.0, 0.4294], ["N", 0.1667, 0.3333, 0.4294], ["N", 0.3333, 0.6667, 0.4294], ["N", 0.3333, 0.1667, 0.4294], ["N", 0.5, 0.5, 0.4294], ["N", 0.6667, 0.8333, 0.4294], ["N", 0.5, 0.0, 0.4294], ["N", 0.6667, 0.3333, 0.4294], ["N", 0.8333, 0.6667, 0.4294], ["N", 0.8333, 0.1667, 0.4294], ["Ga", 0.0, 0.5, 0.3866], ["Ga", 0.1667, 0.8333, 0.3866], ["Ga", 0.0, 0.0, 0.3866], ["Ga", 0.1667, 0.3333, 0.3866], ["Ga", 0.3333, 0.6667, 0.3866], ["Ga", 0.3333, 0.1667, 0.3866], ["Ga", 0.5, 0.5, 0.3866], ["Ga", 0.6667, 0.8333, 0.3866], ["Ga", 0.5, 0.0, 0.3866], ["Ga", 0.6667, 0.3333, 0.3866], ["Ga", 0.8333, 0.6667, 0.3866], ["Ga", 0.8333, 0.1667, 0.3866], ["N", 0.1667, 0.6667, 0.3726], ["N", 0.3333, 1.0, 0.3726], ["N", 0.1667, 0.1667, 0.3726], ["N", 0.3333, 0.5, 0.3726], ["N", 0.5, 0.8333, 0.3726], ["N", 0.5, 0.3333, 0.3726], ["N", 0.6667, 0.6667, 0.3726], ["N", 0.8333, 1.0, 0.3726], ["N", 0.6667, 0.1667, 0.3726], ["N", 0.8333, 0.5, 0.3726], ["N", 0.0, 0.8333, 0.3726], ["N", 1.0, 0.3333, 0.3726], ["H", 0.3333, 1.0, 0.3502], ["H", 0.1667, 0.1667, 0.3502], ["H", 0.3333, 0.5, 0.3502], ["H", 0.5, 0.8333, 0.3502], ["H", 0.6667, 0.6667, 0.3502], ["H", 0.6667, 0.1667, 0.3502], ["H", 0.8333, 0.5, 0.3502], ["H", 0.0, 0.8333, 0.3502], ["H", 1.0, 0.3333, 0.3502], ["Ga", 0.9965, 0.5001, 0.0008], ["Ga", 0.1658, 0.8343, 0.0003], ["Ga", 0.9999, 0.0046, 0.0003], ["Ga", 0.1638, 0.3358, 0.999], ["Ga", 0.3324, 0.6693, 0.9999], ["Ga", 0.3312, 0.1697, 0.0008], ["Ga", 0.5, 0.5009, 0.9993], ["Ga", 0.6638, 0.8347, 0.0013], ["Ga", 0.4954, 0.9996, 0.0001], ["Ga", 0.6604, 0.3286, 0.9998], ["Ga", 0.8268, 0.6652, 0.9974], ["Ga", 0.8261, 0.1638, 0.9998], ["N", 0.1654, 0.6677, 0.0143], ["N", 0.3303, 0.0021, 0.0143], ["N", 0.1652, 0.1717, 0.0143], ["N", 0.3326, 0.5016, 0.0129], ["N", 0.4957, 0.8341, 0.0147], ["N", 0.4985, 0.3355, 0.0147], ["N", 0.6644, 0.6672, 0.0138], ["N", 0.8315, 0.0003, 0.0141], ["N", 0.6608, 0.1647, 0.0149], ["N", 0.8279, 0.4989, 0.0127], ["N", 0.9959, 0.8322, 0.0129], ["N", 0.9954, 0.3311, 0.0136], ["Ga", 0.167, 0.6672, 0.0568], ["Ga", 0.3333, 0.0004, 0.0568], ["Ga", 0.1667, 0.1676, 0.0567], ["Ga", 0.3336, 0.5001, 0.0562], ["Ga", 0.4992, 0.8335, 0.057], ["Ga", 0.5001, 0.3337, 0.0568], ["Ga", 0.6667, 0.6664, 0.0564], ["Ga", 0.8333, 0.0003, 0.0567], ["Ga", 0.6658, 0.1664, 0.0569], ["Ga", 0.8322, 0.5, 0.0561], ["Ga", 0.9991, 0.8328, 0.056], ["Ga", 0.9995, 0.3326, 0.0564], ["N", 0.0, 0.5, 0.0708], ["N", 0.1667, 0.8333, 0.0708], ["N", 0.0, 0.0, 0.0708], ["N", 0.1667, 0.3333, 0.0708], ["N", 0.3333, 0.6667, 0.0708], ["N", 0.3333, 0.1667, 0.0708], ["N", 0.5, 0.5, 0.0708], ["N", 0.6667, 0.8333, 0.0708], ["N", 0.5, 0.0, 0.0708], ["N", 0.6667, 0.3333, 0.0708], ["N", 0.8333, 0.6667, 0.0708], ["N", 0.8333, 0.1667, 0.0708], ["Ga", 0.0, 0.5, 0.1136], ["Ga", 0.1667, 0.8333, 0.1136], ["Ga", 0.0, 0.0, 0.1136], ["Ga", 0.1667, 0.3333, 0.1136], ["Ga", 0.3333, 0.6667, 0.1136], ["Ga", 0.3333, 0.1667, 0.1136], ["Ga", 0.5, 0.5, 0.1136], ["Ga", 0.6667, 0.8333, 0.1136], ["Ga", 0.5, 0.0, 0.1136], ["Ga", 0.6667, 0.3333, 0.1136], ["Ga", 0.8333, 0.6667, 0.1136], ["Ga", 0.8333, 0.1667, 0.1136], ["N", 0.1667, 0.6667, 0.1277], ["N", 0.3333, 1.0, 0.1277], ["N", 0.1667, 0.1667, 0.1277], ["N", 0.3333, 0.5, 0.1277], ["N", 0.5, 0.8333, 0.1277], ["N", 0.5, 0.3333, 0.1277], ["N", 0.6667, 0.6667, 0.1277], ["N", 0.8333, 1.0, 0.1277], ["N", 0.6667, 0.1667, 0.1277], ["N", 0.8333, 0.5, 0.1277], ["N", 0.0, 0.8333, 0.1277], ["N", 1.0, 0.3333, 0.1277], ["Ga", 0.1667, 0.6667, 0.1705], ["Ga", 0.3333, 1.0, 0.1705], ["Ga", 0.1667, 0.1667, 0.1705], ["Ga", 0.3333, 0.5, 0.1705], ["Ga", 0.5, 0.8333, 0.1705], ["Ga", 0.5, 0.3333, 0.1705], ["Ga", 0.6667, 0.6667, 0.1705], ["Ga", 0.8333, 1.0, 0.1705], ["Ga", 0.6667, 0.1667, 0.1705], ["Ga", 0.8333, 0.5, 0.1705], ["Ga", 0.0, 0.8333, 0.1705], ["Ga", 1.0, 0.3333, 0.1705], ["N", 0.0, 0.5, 0.1845], ["N", 0.1667, 0.8333, 0.1845], ["N", 0.0, 0.0, 0.1845], ["N", 0.1667, 0.3333, 0.1845], ["N", 0.3333, 0.6667, 0.1845], ["N", 0.3333, 0.1667, 0.1845], ["N", 0.5, 0.5, 0.1845], ["N", 0.6667, 0.8333, 0.1845], ["N", 0.5, 0.0, 0.1845], ["N", 0.6667, 0.3333, 0.1845], ["N", 0.8333, 0.6667, 0.1845], ["N", 0.8333, 0.1667, 0.1845], ["Ga", 0.0, 0.5, 0.2273], ["Ga", 0.1667, 0.8333, 0.2273], ["Ga", 0.0, 0.0, 0.2273], ["Ga", 0.1667, 0.3333, 0.2273], ["Ga", 0.3333, 0.6667, 0.2273], ["Ga", 0.3333, 0.1667, 0.2273], ["Ga", 0.5, 0.5, 0.2273], ["Ga", 0.6667, 0.8333, 0.2273], ["Ga", 0.5, 0.0, 0.2273], ["Ga", 0.6667, 0.3333, 0.2273], ["Ga", 0.8333, 0.6667, 0.2273], ["Ga", 0.8333, 0.1667, 0.2273], ["N", 0.1667, 0.6667, 0.2413], ["N", 0.3333, 1.0, 0.2413], ["N", 0.1667, 0.1667, 0.2413], ["N", 0.3333, 0.5, 0.2413], ["N", 0.5, 0.8333, 0.2413], ["N", 0.5, 0.3333, 0.2413], ["N", 0.6667, 0.6667, 0.2413], ["N", 0.8333, 1.0, 0.2413], ["N", 0.6667, 0.1667, 0.2413], ["N", 0.8333, 0.5, 0.2413], ["N", 0.0, 0.8333, 0.2413], ["N", 1.0, 0.3333, 0.2413], ["H", 0.3333, 1.0, 0.2636], ["H", 0.1667, 0.1667, 0.2636], ["H", 0.3333, 0.5, 0.2636], ["H", 0.5, 0.8333, 0.2636], ["H", 0.6667, 0.6667, 0.2636], ["H", 0.6667, 0.1667, 0.2636], ["H", 0.8333, 0.5, 0.2636], ["H", 0.0, 0.8333, 0.2636], ["H", 1.0, 0.3333, 0.2636], ["O", 0.339, 0.4858, 0.7017], ["In", 0.0584, 0.0823, 0.801], ["Ti", 0.5023, 0.807, 0.9361], ["O", 0.3521, 0.1642, 0.6526], ["O", 0.6147, 0.149, 0.7009], ["O", 0.3521, 0.2967, 0.9093], ["O", 0.6513, 0.0701, 0.755], ["O", 0.6723, 0.7782, 0.8118], ["O", 0.7715, 0.2607, 0.9107], ["O", 0.2733, 0.1269, 0.7888], ["O", 0.617, 0.64, 0.7176], ["Ti", 0.6989, 0.4796, 0.8719], ["O", 0.2142, 0.5666, 0.7877], ["Ti", 0.2126, 0.4622, 0.8214], ["O", 0.0557, 0.1233, 0.7568], ["O", 0.9915, 0.5845, 0.8152], ["O", 0.4066, 0.5292, 0.8209], ["O", 0.8029, 0.8623, 0.754], ["O", 0.6663, 0.5487, 0.7707], ["Ti", 0.4964, 0.3344, 0.9392], ["In", 0.9981, 0.1633, 0.6771], ["O", 0.8075, 0.1581, 0.8564], ["O", 0.5307, 0.6848, 0.9142], ["O", 0.9908, 0.5041, 0.654], ["In", 0.815, 0.0022, 0.902], ["Ti", 0.6544, 0.7039, 0.7565], ["O", 0.4679, 0.313, 0.6951], ["Ti", 0.7761, 0.7594, 0.8396], ["O", 0.4864, 0.7091, 0.7622], ["Ti", 0.1416, 0.701, 0.7936], ["O", 0.1118, 0.5126, 0.904], ["O", 0.856, 0.4675, 0.8713], ["O", 0.3268, 0.6663, 0.958], ["Ti", 0.9557, 0.5144, 0.7361], ["O", 0.5513, 0.282, 0.8067], ["O", 0.8209, 0.6352, 0.6549], ["In", 0.5656, 0.4368, 0.731], ["Ti", 0.6792, 0.6554, 0.9221], ["O", 0.7784, 0.1447, 0.9614], ["O", 0.6772, 0.3429, 0.6537], ["O", 0.6192, 0.9725, 0.9125], ["O", 0.3643, 0.3829, 0.7546], ["O", 0.8323, 0.0935, 0.7062], ["O", 0.1884, 0.003, 0.915], ["In", 0.2488, 0.152, 0.7415], ["O", 0.1815, 0.1909, 0.6988], ["O", 0.4663, 0.1366, 0.914], ["O", 0.1656, 0.3578, 0.9576], ["O", 0.8604, 0.0774, 0.8002], ["Ti", 0.672, 0.2348, 0.7394], ["O", 0.4713, 0.9785, 0.9592], ["In", 0.8462, 0.0653, 0.7517], ["O", 0.088, 0.7904, 0.8731], ["Ti", 0.3301, 0.3562, 0.6774], ["Ti", 0.3243, 0.9674, 0.9321], ["O", 0.6564, 0.86, 0.6554], ["O", 0.5605, 0.8758, 0.704], ["O", 0.5288, 0.043, 0.6536], ["Ti", 0.1417, 0.9294, 0.8481], ["O", 0.1748, 0.8491, 0.9598], ["O", 0.2895, 0.697, 0.841], ["In", 0.5105, 0.6823, 0.6816], ["Ti", 0.6697, 0.0213, 0.6788], ["Ti", 0.6568, 0.1529, 0.9364], ["O", 0.6278, 0.8227, 0.962], ["O", 0.8268, 0.1498, 0.6529], ["O", 0.5505, 0.9423, 0.8309], ["O", 0.1725, 0.3229, 0.6529], ["O", 0.8175, 0.3765, 0.7644], ["O", 0.8221, 0.6769, 0.9569], ["O", 0.2742, 0.0069, 0.7169], ["O", 0.9963, 0.6274, 0.7014], ["O", 0.3451, 0.8366, 0.9105], ["O", 0.4754, 0.5003, 0.6536], ["O", 0.0141, 0.0013, 0.6551], ["In", 0.4137, 0.8746, 0.8677], ["O", 0.521, 0.2364, 0.7486], ["In", 0.159, 0.1854, 0.9325], ["O", 0.3398, 0.673, 0.6554], ["O", 0.0446, 0.6685, 0.7606], ["In", 0.457, 0.7421, 0.8073], ["In", 0.9431, 0.3193, 0.8847], ["O", 0.9663, 0.8964, 0.8295], ["Ti", 0.3703, 0.1825, 0.8805], ["O", 0.7185, 0.6577, 0.8787], ["In", 0.1887, 0.6809, 0.6809], ["In", 0.0705, 0.6037, 0.8606], ["Ti", 0.7474, 0.0183, 0.8327], ["In", 0.0031, 0.8496, 0.9391], ["O", 0.3623, 0.0222, 0.8541], ["O", 0.3734, 0.8709, 0.7827], ["O", 0.3347, 0.1906, 0.9608], ["Ti", 0.5276, 0.2041, 0.6733], ["O", 0.0216, 0.5128, 0.9612], ["O", 0.1815, 0.2956, 0.8105], ["O", 0.2067, 0.1185, 0.8583], ["O", 0.6456, 0.4699, 0.9133], ["O", 0.1815, 0.8684, 0.8135], ["Ti", 0.1583, 0.5146, 0.9416], ["In", 0.4097, 0.0562, 0.8057], ["In", 0.4071, 0.3531, 0.7994], ["O", 0.7371, 0.5707, 0.8326], ["O", 0.1793, 0.8354, 0.6552], ["In", 0.2723, 0.5201, 0.7437], ["O", 0.0157, 0.0245, 0.9604], ["O", 0.7645, 0.423, 0.7131], ["Ti", 0.8507, 0.5156, 0.6746], ["O", 0.6206, 0.2877, 0.9599], ["O", 0.5224, 0.49, 0.9589], ["O", 0.7643, 0.9039, 0.8608], ["O", 0.0808, 0.4217, 0.849], ["O", 0.5231, 0.3227, 0.864], ["In", 0.4508, 0.8773, 0.7408], ["O", 0.0561, 0.4336, 0.7312], ["In", 0.7617, 0.4603, 0.7993], ["O", 0.0025, 0.1802, 0.9047], ["O", 0.2878, 0.6998, 0.7211], ["O", 0.8326, 0.8363, 0.9168], ["In", 0.178, 0.9993, 0.6783]]}, "structure_after_r2scan": {"lattice_angstrom": [[9.567, 5.524, 0.0], [-9.567, 5.524, 0.0], [0.0, 0.0, 45.707]], "sites_fractional": [["Ga", 0.0025, 0.4986, 0.6135], ["Ga", 0.1705, 0.831, 0.6149], ["Ga", 0.0047, 0.9982, 0.6148], ["Ga", 0.1716, 0.3337, 0.6131], ["Ga", 0.3378, 0.6672, 0.6152], ["Ga", 0.3376, 0.1654, 0.6123], ["Ga", 0.502, 0.5016, 0.6142], ["Ga", 0.6707, 0.8383, 0.6156], ["Ga", 0.5039, 0.0016, 0.614], ["Ga", 0.672, 0.3353, 0.6122], ["Ga", 0.8355, 0.6654, 0.615], ["Ga", 0.8357, 0.1655, 0.6135], ["N", 0.1703, 0.6654, 0.6005], ["N", 0.3359, 0.9975, 0.5997], ["N", 0.1704, 0.1653, 0.5996], ["N", 0.3362, 0.5016, 0.5996], ["N", 0.5031, 0.8349, 0.6004], ["N", 0.5042, 0.3356, 0.5998], ["N", 0.6702, 0.6698, 0.6014], ["N", 0.8385, 0.9993, 0.6002], ["N", 0.6707, 0.168, 0.5993], ["N", 0.8371, 0.5011, 0.5993], ["N", 0.0029, 0.8308, 0.6009], ["N", 0.0031, 0.3325, 0.6001], ["Ga", 0.1676, 0.6668, 0.5576], ["Ga", 0.3336, 0.9991, 0.5571], ["Ga", 0.1667, 0.1662, 0.5571], ["Ga", 0.3336, 0.5006, 0.5572], ["Ga", 0.5004, 0.8334, 0.5576], ["Ga", 0.5005, 0.334, 0.557], ["Ga", 0.6674, 0.6676, 0.558], ["Ga", 0.8339, 0.9994, 0.5575], ["Ga", 0.6671, 0.1666, 0.5568], ["Ga", 0.8341, 0.5006, 0.5569], ["Ga", 0.0004, 0.833, 0.5578], ["Ga", 0.0003, 0.3332, 0.5572], ["N", 0.0, 0.5, 0.543], ["N", 0.1667, 0.8333, 0.543], ["N", 0.0, 0.0, 0.543], ["N", 0.1667, 0.3333, 0.543], ["N", 0.3333, 0.6667, 0.543], ["N", 0.3333, 0.1667, 0.543], ["N", 0.5, 0.5, 0.543], ["N", 0.6667, 0.8333, 0.543], ["N", 0.5, 0.0, 0.543], ["N", 0.6667, 0.3333, 0.543], ["N", 0.8333, 0.6667, 0.543], ["N", 0.8333, 0.1667, 0.543], ["Ga", 0.0, 0.5, 0.5002], ["Ga", 0.1667, 0.8333, 0.5002], ["Ga", 0.0, 0.0, 0.5002], ["Ga", 0.1667, 0.3333, 0.5002], ["Ga", 0.3333, 0.6667, 0.5002], ["Ga", 0.3333, 0.1667, 0.5002], ["Ga", 0.5, 0.5, 0.5002], ["Ga", 0.6667, 0.8333, 0.5002], ["Ga", 0.5, 0.0, 0.5002], ["Ga", 0.6667, 0.3333, 0.5002], ["Ga", 0.8333, 0.6667, 0.5002], ["Ga", 0.8333, 0.1667, 0.5002], ["N", 0.1667, 0.6667, 0.4862], ["N", 0.3333, 1.0, 0.4862], ["N", 0.1667, 0.1667, 0.4862], ["N", 0.3333, 0.5, 0.4862], ["N", 0.5, 0.8333, 0.4862], ["N", 0.5, 0.3333, 0.4862], ["N", 0.6667, 0.6667, 0.4862], ["N", 0.8333, 1.0, 0.4862], ["N", 0.6667, 0.1667, 0.4862], ["N", 0.8333, 0.5, 0.4862], ["N", 0.0, 0.8333, 0.4862], ["N", 1.0, 0.3333, 0.4862], ["Ga", 0.1667, 0.6667, 0.4434], ["Ga", 0.3333, 1.0, 0.4434], ["Ga", 0.1667, 0.1667, 0.4434], ["Ga", 0.3333, 0.5, 0.4434], ["Ga", 0.5, 0.8333, 0.4434], ["Ga", 0.5, 0.3333, 0.4434], ["Ga", 0.6667, 0.6667, 0.4434], ["Ga", 0.8333, 1.0, 0.4434], ["Ga", 0.6667, 0.1667, 0.4434], ["Ga", 0.8333, 0.5, 0.4434], ["Ga", 0.0, 0.8333, 0.4434], ["Ga", 1.0, 0.3333, 0.4434], ["N", 0.0, 0.5, 0.4294], ["N", 0.1667, 0.8333, 0.4294], ["N", 0.0, 0.0, 0.4294], ["N", 0.1667, 0.3333, 0.4294], ["N", 0.3333, 0.6667, 0.4294], ["N", 0.3333, 0.1667, 0.4294], ["N", 0.5, 0.5, 0.4294], ["N", 0.6667, 0.8333, 0.4294], ["N", 0.5, 0.0, 0.4294], ["N", 0.6667, 0.3333, 0.4294], ["N", 0.8333, 0.6667, 0.4294], ["N", 0.8333, 0.1667, 0.4294], ["Ga", 0.0, 0.5, 0.3866], ["Ga", 0.1667, 0.8333, 0.3866], ["Ga", 0.0, 0.0, 0.3866], ["Ga", 0.1667, 0.3333, 0.3866], ["Ga", 0.3333, 0.6667, 0.3866], ["Ga", 0.3333, 0.1667, 0.3866], ["Ga", 0.5, 0.5, 0.3866], ["Ga", 0.6667, 0.8333, 0.3866], ["Ga", 0.5, 0.0, 0.3866], ["Ga", 0.6667, 0.3333, 0.3866], ["Ga", 0.8333, 0.6667, 0.3866], ["Ga", 0.8333, 0.1667, 0.3866], ["N", 0.1667, 0.6667, 0.3726], ["N", 0.3333, 1.0, 0.3726], ["N", 0.1667, 0.1667, 0.3726], ["N", 0.3333, 0.5, 0.3726], ["N", 0.5, 0.8333, 0.3726], ["N", 0.5, 0.3333, 0.3726], ["N", 0.6667, 0.6667, 0.3726], ["N", 0.8333, 1.0, 0.3726], ["N", 0.6667, 0.1667, 0.3726], ["N", 0.8333, 0.5, 0.3726], ["N", 0.0, 0.8333, 0.3726], ["N", 1.0, 0.3333, 0.3726], ["H", 0.3333, 1.0, 0.3502], ["H", 0.1667, 0.1667, 0.3502], ["H", 0.3333, 0.5, 0.3502], ["H", 0.5, 0.8333, 0.3502], ["H", 0.6667, 0.6667, 0.3502], ["H", 0.6667, 0.1667, 0.3502], ["H", 0.8333, 0.5, 0.3502], ["H", 0.0, 0.8333, 0.3502], ["H", 1.0, 0.3333, 0.3502], ["Ga", 0.9969, 0.4999, 0.0009], ["Ga", 0.1654, 0.8344, 0.0005], ["Ga", 0.9998, 0.0041, 0.9999], ["Ga", 0.1635, 0.3346, 0.9991], ["Ga", 0.3318, 0.6684, 0.0004], ["Ga", 0.3315, 0.1697, 0.0007], ["Ga", 0.5002, 0.5006, 0.9992], ["Ga", 0.6631, 0.8345, 0.0008], ["Ga", 0.4953, 0.9994, 0.9999], ["Ga", 0.6611, 0.3288, 0.9997], ["Ga", 0.8273, 0.6658, 0.9974], ["Ga", 0.8252, 0.1628, 0.9991], ["N", 0.1654, 0.6676, 0.0144], ["N", 0.3308, 0.0022, 0.0142], ["N", 0.1654, 0.1709, 0.0142], ["N", 0.3325, 0.5007, 0.013], ["N", 0.4958, 0.834, 0.0145], ["N", 0.4994, 0.3355, 0.0145], ["N", 0.6643, 0.6676, 0.0135], ["N", 0.8311, 0.9999, 0.0137], ["N", 0.6612, 0.1646, 0.0146], ["N", 0.8283, 0.4992, 0.0126], ["N", 0.9958, 0.8323, 0.013], ["N", 0.9948, 0.3301, 0.0134], ["Ga", 0.1669, 0.6672, 0.0569], ["Ga", 0.3334, 0.0005, 0.0568], ["Ga", 0.1666, 0.1675, 0.0567], ["Ga", 0.3335, 0.4998, 0.0563], ["Ga", 0.4994, 0.8337, 0.057], ["Ga", 0.5002, 0.3338, 0.0568], ["Ga", 0.6667, 0.6666, 0.0563], ["Ga", 0.8332, 0.0003, 0.0565], ["Ga", 0.6659, 0.1664, 0.0568], ["Ga", 0.8322, 0.5001, 0.0561], ["Ga", 0.999, 0.8328, 0.0561], ["Ga", 0.9992, 0.3323, 0.0563], ["N", 0.0, 0.5, 0.0708], ["N", 0.1667, 0.8333, 0.0708], ["N", 0.0, 0.0, 0.0708], ["N", 0.1667, 0.3333, 0.0708], ["N", 0.3333, 0.6667, 0.0708], ["N", 0.3333, 0.1667, 0.0708], ["N", 0.5, 0.5, 0.0708], ["N", 0.6667, 0.8333, 0.0708], ["N", 0.5, 0.0, 0.0708], ["N", 0.6667, 0.3333, 0.0708], ["N", 0.8333, 0.6667, 0.0708], ["N", 0.8333, 0.1667, 0.0708], ["Ga", 0.0, 0.5, 0.1136], ["Ga", 0.1667, 0.8333, 0.1136], ["Ga", 0.0, 0.0, 0.1136], ["Ga", 0.1667, 0.3333, 0.1136], ["Ga", 0.3333, 0.6667, 0.1136], ["Ga", 0.3333, 0.1667, 0.1136], ["Ga", 0.5, 0.5, 0.1136], ["Ga", 0.6667, 0.8333, 0.1136], ["Ga", 0.5, 0.0, 0.1136], ["Ga", 0.6667, 0.3333, 0.1136], ["Ga", 0.8333, 0.6667, 0.1136], ["Ga", 0.8333, 0.1667, 0.1136], ["N", 0.1667, 0.6667, 0.1277], ["N", 0.3333, 1.0, 0.1277], ["N", 0.1667, 0.1667, 0.1277], ["N", 0.3333, 0.5, 0.1277], ["N", 0.5, 0.8333, 0.1277], ["N", 0.5, 0.3333, 0.1277], ["N", 0.6667, 0.6667, 0.1277], ["N", 0.8333, 1.0, 0.1277], ["N", 0.6667, 0.1667, 0.1277], ["N", 0.8333, 0.5, 0.1277], ["N", 0.0, 0.8333, 0.1277], ["N", 1.0, 0.3333, 0.1277], ["Ga", 0.1667, 0.6667, 0.1705], ["Ga", 0.3333, 1.0, 0.1705], ["Ga", 0.1667, 0.1667, 0.1705], ["Ga", 0.3333, 0.5, 0.1705], ["Ga", 0.5, 0.8333, 0.1705], ["Ga", 0.5, 0.3333, 0.1705], ["Ga", 0.6667, 0.6667, 0.1705], ["Ga", 0.8333, 1.0, 0.1705], ["Ga", 0.6667, 0.1667, 0.1705], ["Ga", 0.8333, 0.5, 0.1705], ["Ga", 0.0, 0.8333, 0.1705], ["Ga", 1.0, 0.3333, 0.1705], ["N", 0.0, 0.5, 0.1845], ["N", 0.1667, 0.8333, 0.1845], ["N", 0.0, 0.0, 0.1845], ["N", 0.1667, 0.3333, 0.1845], ["N", 0.3333, 0.6667, 0.1845], ["N", 0.3333, 0.1667, 0.1845], ["N", 0.5, 0.5, 0.1845], ["N", 0.6667, 0.8333, 0.1845], ["N", 0.5, 0.0, 0.1845], ["N", 0.6667, 0.3333, 0.1845], ["N", 0.8333, 0.6667, 0.1845], ["N", 0.8333, 0.1667, 0.1845], ["Ga", 0.0, 0.5, 0.2273], ["Ga", 0.1667, 0.8333, 0.2273], ["Ga", 0.0, 0.0, 0.2273], ["Ga", 0.1667, 0.3333, 0.2273], ["Ga", 0.3333, 0.6667, 0.2273], ["Ga", 0.3333, 0.1667, 0.2273], ["Ga", 0.5, 0.5, 0.2273], ["Ga", 0.6667, 0.8333, 0.2273], ["Ga", 0.5, 0.0, 0.2273], ["Ga", 0.6667, 0.3333, 0.2273], ["Ga", 0.8333, 0.6667, 0.2273], ["Ga", 0.8333, 0.1667, 0.2273], ["N", 0.1667, 0.6667, 0.2413], ["N", 0.3333, 1.0, 0.2413], ["N", 0.1667, 0.1667, 0.2413], ["N", 0.3333, 0.5, 0.2413], ["N", 0.5, 0.8333, 0.2413], ["N", 0.5, 0.3333, 0.2413], ["N", 0.6667, 0.6667, 0.2413], ["N", 0.8333, 1.0, 0.2413], ["N", 0.6667, 0.1667, 0.2413], ["N", 0.8333, 0.5, 0.2413], ["N", 0.0, 0.8333, 0.2413], ["N", 1.0, 0.3333, 0.2413], ["H", 0.3333, 1.0, 0.2636], ["H", 0.1667, 0.1667, 0.2636], ["H", 0.3333, 0.5, 0.2636], ["H", 0.5, 0.8333, 0.2636], ["H", 0.6667, 0.6667, 0.2636], ["H", 0.6667, 0.1667, 0.2636], ["H", 0.8333, 0.5, 0.2636], ["H", 0.0, 0.8333, 0.2636], ["H", 1.0, 0.3333, 0.2636], ["O", 0.3428, 0.4825, 0.7022], ["In", 0.0665, 0.0677, 0.8009], ["Ti", 0.4939, 0.7985, 0.936], ["O", 0.3591, 0.1624, 0.6528], ["O", 0.6268, 0.1505, 0.7012], ["O", 0.3547, 0.2966, 0.9092], ["O", 0.6573, 0.0634, 0.7553], ["O", 0.6651, 0.7627, 0.8127], ["O", 0.765, 0.2448, 0.9085], ["O", 0.292, 0.1321, 0.7909], ["O", 0.6158, 0.6347, 0.7202], ["Ti", 0.7081, 0.4822, 0.8722], ["O", 0.2259, 0.5727, 0.7894], ["Ti", 0.2111, 0.4434, 0.8201], ["O", 0.0604, 0.0881, 0.7559], ["O", 0.0047, 0.5836, 0.8164], ["O", 0.403, 0.5065, 0.8203], ["O", 0.8015, 0.8455, 0.7562], ["O", 0.6578, 0.5304, 0.7737], ["Ti", 0.4961, 0.334, 0.9388], ["In", 0.0064, 0.1609, 0.6777], ["O", 0.8167, 0.1752, 0.8518], ["O", 0.5252, 0.678, 0.9144], ["O", 0.9939, 0.4999, 0.6541], ["In", 0.8107, 0.0016, 0.9021], ["Ti", 0.6499, 0.6917, 0.7598], ["O", 0.4758, 0.3113, 0.6954], ["Ti", 0.7768, 0.758, 0.8409], ["O", 0.4878, 0.7066, 0.764], ["Ti", 0.149, 0.7029, 0.7937], ["O", 0.1132, 0.5101, 0.9047], ["O", 0.8674, 0.4738, 0.8723], ["O", 0.326, 0.6632, 0.9586], ["Ti", 0.9621, 0.5113, 0.7367], ["O", 0.5726, 0.2749, 0.8079], ["O", 0.8272, 0.633, 0.6552], ["In", 0.5781, 0.4339, 0.7312], ["Ti", 0.6767, 0.6537, 0.9227], ["O", 0.7747, 0.139, 0.9605], ["O", 0.682, 0.3404, 0.6539], ["O", 0.6057, 0.9602, 0.9088], ["O", 0.3712, 0.3774, 0.7545], ["O", 0.8405, 0.0863, 0.7068], ["O", 0.1876, 0.0033, 0.915], ["In", 0.264, 0.1476, 0.7425], ["O", 0.1917, 0.1875, 0.6991], ["O", 0.4674, 0.1365, 0.9144], ["O", 0.1659, 0.3543, 0.9576], ["O", 0.8662, 0.0658, 0.7985], ["Ti", 0.678, 0.2275, 0.7406], ["O", 0.4734, 0.9803, 0.9591], ["In", 0.8547, 0.0514, 0.7515], ["O", 0.0868, 0.7856, 0.875], ["Ti", 0.3367, 0.3539, 0.6781], ["Ti", 0.3222, 0.9653, 0.9326], ["O", 0.6592, 0.8565, 0.6559], ["O", 0.5661, 0.8752, 0.7047], ["O", 0.5339, 0.0404, 0.6541], ["Ti", 0.1463, 0.9253, 0.85], ["O", 0.1737, 0.8496, 0.9601], ["O", 0.3183, 0.7143, 0.846], ["In", 0.5127, 0.6799, 0.683], ["Ti", 0.6761, 0.0189, 0.6793], ["Ti", 0.653, 0.1532, 0.9363], ["O", 0.6256, 0.824, 0.9613], ["O", 0.8324, 0.1477, 0.6536], ["O", 0.5585, 0.9559, 0.8283], ["O", 0.1785, 0.3201, 0.6533], ["O", 0.8229, 0.3743, 0.7646], ["O", 0.8217, 0.6767, 0.9569], ["O", 0.2887, 0.0038, 0.7167], ["O", 0.0033, 0.6226, 0.7018], ["O", 0.3394, 0.8328, 0.9121], ["O", 0.4803, 0.4987, 0.6542], ["O", 0.0211, 0.0003, 0.6552], ["In", 0.45, 0.895, 0.8713], ["O", 0.5259, 0.2298, 0.7489], ["In", 0.1589, 0.1835, 0.9318], ["O", 0.3441, 0.6711, 0.6557], ["O", 0.0478, 0.665, 0.7611], ["In", 0.4541, 0.7359, 0.8097], ["In", 0.9449, 0.3202, 0.8837], ["O", 0.9695, 0.8916, 0.8312], ["Ti", 0.3768, 0.1837, 0.8799], ["O", 0.7184, 0.6587, 0.8789], ["In", 0.1952, 0.6806, 0.6813], ["In", 0.0959, 0.6114, 0.8623], ["Ti", 0.7546, 0.027, 0.8308], ["In", 0.0017, 0.8477, 0.9382], ["O", 0.3696, 0.0203, 0.8569], ["O", 0.3692, 0.8653, 0.7829], ["O", 0.3372, 0.1911, 0.9607], ["Ti", 0.534, 0.2006, 0.6737], ["O", 0.0209, 0.5094, 0.9613], ["O", 0.1549, 0.2807, 0.8061], ["O", 0.2136, 0.1186, 0.8578], ["O", 0.6473, 0.4711, 0.9135], ["O", 0.1863, 0.867, 0.8153], ["Ti", 0.1582, 0.5107, 0.9421], ["In", 0.4229, 0.0511, 0.8087], ["In", 0.4375, 0.3566, 0.7984], ["O", 0.7473, 0.5719, 0.8334], ["O", 0.1825, 0.8329, 0.6554], ["In", 0.2808, 0.5179, 0.7448], ["O", 0.0172, 0.0227, 0.9601], ["O", 0.7707, 0.4244, 0.7137], ["Ti", 0.8561, 0.5128, 0.6749], ["O", 0.6253, 0.2897, 0.9595], ["O", 0.5226, 0.4898, 0.9588], ["O", 0.7647, 0.9115, 0.8598], ["O", 0.0981, 0.4266, 0.8504], ["O", 0.5318, 0.3244, 0.8642], ["In", 0.4533, 0.8741, 0.7417], ["O", 0.063, 0.4299, 0.7331], ["In", 0.7768, 0.4556, 0.8017], ["O", 0.0003, 0.1777, 0.904], ["O", 0.2952, 0.6956, 0.7212], ["O", 0.8276, 0.8363, 0.9172], ["In", 0.1856, 0.9978, 0.6789]]}, "definitions": "The barrier for holes is the channel's valence edge less the insulator's, and that for electrons is the insulator's conduction edge less the channel's. By our own rule, the glass's valence edge passes over one filled level for every 20 anions, which in oxides usually puts it 0.2 to 0.7 eV under the highest, and with nitrogen can put it further. Its conduction edge passes over up to as many empty levels that are spread over fewer than ten atoms.", "run_times": ["r²SCAN and HSE06 on the channel's crystal (4 atoms): 11 s on 16 vCPUs (Intel Xeon).", "melt, quench and vibrations of the glass with PET-MAD, 6 runs (110 atoms): 2,303 to 4,123 s each on 4 vCPUs (AMD EPYC).", "r²SCAN relaxation of the glass in the DFT code, 6 runs (110 atoms): 194 to 642 s each on 16 vCPUs (AMD EPYC).", "levels of the glass in the DFT code, once with HSE06 and twice with dielectric-dependent PBE0, 6 runs (110 atoms): 297 to 494 s each on 16 vCPUs (AMD EPYC).", "melt and quench of the insulator on the channel with PET-MAD, 10 runs (287 atoms): 981 to 1,920 s each on 16 vCPUs (AMD EPYC, Intel Xeon).", "r²SCAN relaxation of the stack in the DFT code, 10 runs (377 atoms): 489 to 1,010 s each on 16 vCPUs (Intel Xeon)."]}